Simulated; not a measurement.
{"formula": "Hf2TiRh", "space_group": "P4/mmm", "property": "relaxed structure and formation energy", "method": {"name": "r²SCAN", "program": "dft", "known_error": "On alloys and other crystals with few anions or none in our tests, it missed measured formation enthalpies by 0.05 eV per atom and volumes by 1.5% on average. Its competing phases and elements may have used any of our builds. Put on one zero, their energies agreed within 0.13 meV per atom in nine of ten, but about one magnetic run in fifty ended in another state."}, "notes": ["A learned potential took the relaxation's first steps, and DFT finished it. No distortion of lower symmetry was looked for, except any that an order of spins or orbitals brings, so the crystal may be unstable against one.", "The values with spin–orbit coupling rest on a further run, with no atom moved and the spins started along c. All the others leave it out.", "The hull is built from a list of measured and predicted phases of these elements, in the same method. Most of those were relaxed by a learned potential and then loosely by DFT, which in a few left the potential's cell as it was.", "In our tests the cohesive energies of 22 transition metals missed by 0.4 eV per atom on average, and a compound carries its elements' errors in proportion.", "The states at the Fermi level are averaged over about 0.1 eV.", "The formation energy is relative to hcp Hf, ω-Ti (lower in r²SCAN than its usual form) and fcc Rh.", "Our list of phases has no other structure of this formula, so none was compared.", "r²SCAN can give a metal moments that are too large, or that the real one lacks, and can choose the wrong order."], "structure": {"cell": {"a": 4.683, "c": 3.337}, "sites": [["Hf", "2e", 0, 0.5, 0.5], ["Ti", "1a", 0, 0, 0], ["Rh", "1c", 0.5, 0.5, 0]], "relaxed_in": "r²SCAN", "before_relaxation": {"source": "a calculated one from the Alexandria database", "space_group": "P4/mmm", "cell": {"a": 4.689, "c": 3.316}, "sites": [["Hf", "2e", 0, 0.5, 0.5], ["Ti", "1a", 0, 0, 0], ["Rh", "1c", 0.5, 0.5, 0]]}}, "values": {"formation_energy_eV_per_atom": -0.451, "energy_above_hull_meV_per_atom": 45, "cohesive_energy_eV_per_atom": 6.16, "band_gap_eV": 0.0, "states_at_fermi_level_per_eV_per_atom": 0.47, "unenhanced_sommerfeld_coefficient_mJ_per_K2_per_mol_of_atoms": 1.11, "density_g_per_cm3": 11.52, "volume_Å3_per_atom": 18.29, "magnetic_order": "antiferromagnetic", "kind_of_order_is_decided_in_this_method": true, "net_moment_μB_per_formula_unit": 0.0, "formation_energy_with_spin_orbit_eV_per_atom": -0.46, "band_gap_with_spin_orbit_eV": 0.0, "states_at_fermi_level_with_spin_orbit_per_eV_per_atom": 0.48, "dimensions_of_bonding": 3, "is_polar": false, "nearest_neighbours_Å": {"Hf–Rh": 2.88, "Hf–Ti": 2.88}, "neighbours": {"Hf": "4 Ti at 2.88 Å, 4 Rh at 2.88 Å and 6 Hf (4 at 3.31 and 2 at 3.34 Å)", "Ti": "8 Hf at 2.88 Å, 4 Rh at 3.31 Å and 2 Ti at 3.34 Å", "Rh": "8 Hf at 2.88 Å, 4 Ti at 3.31 Å and 2 Rh at 3.34 Å"}, "lowest_mixture_of_other_formulas": [{"formula": "Hf2Ti3Rh", "space_group": "R-3m", "share_of_atoms": 0.5, "formation_energy_eV_per_atom": -0.351, "structure_is_by_analogy": true}, {"formula": "Hf2Rh", "space_group": "I4/mmm", "share_of_atoms": 0.5, "formation_energy_eV_per_atom": -0.641, "structure_is_by_analogy": true}], "energy_above_that_mixture_meV_per_atom": 45}, "run_times": {"relaxation_and_ground_state": ["The learned potential PET-MAD, first guess at the structure, which DFT may not use (4 atoms): 11 s on 4 vCPUs (AMD EPYC).", "r²SCAN single point, 12 runs: from 7 s (4 atoms, 432 k-points, light settings) to 48 s (16 atoms, 128 k-points, spin-polarised, light settings) on 4 vCPUs (Intel Xeon), summing to 4.8 min.", "r²SCAN single point, 2 runs (16 atoms, 128 k-points, spin-polarised, light settings): 11 to 28 s each on 16 vCPUs.", "r²SCAN relaxation, 2 runs (4 atoms, 504 k-points, spin-polarised): 15 s (2 steps) and 34 s (6 steps) on 4 vCPUs (Intel Xeon).", "r²SCAN relaxation, 4 runs (spin-polarised): from 15 s (8 atoms, 256 k-points, 5 steps) to 33 s (4 atoms, 2,744 k-points, 4 steps) on 16 vCPUs (Intel Xeon), summing to 1.7 min.", "r²SCAN single point with band energies (8 atoms, 640 k-points, bands at 157 k-points, spin-polarised): 13 s on 16 vCPUs (AMD EPYC).", "r²SCAN single point with density of states (8 atoms, 108 k-points, 864-point k-mesh for the density of states, spin-polarised): 27 s on 4 vCPUs (Intel Xeon).", "r²SCAN+SOC single point with density of states (8 atoms, 108 k-points, 864-point k-mesh for the density of states): 30 s on 16 vCPUs (Intel Xeon).", "Together these used 73 vCPU-minutes."]}}